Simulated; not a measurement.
{"formula": "C6H8KN5O2", "space_group": "C2/c", "property": "lattice thermal conductivity", "of": {"temperature_K": 600}, "method": {"name": "the phonons' Boltzmann equation with three-phonon, four-phonon and isotope scattering, and wave-like tunnelling between branches, on forces from r²SCAN+rVV10", "program": "The DFT code, phono3py 4.13 and FourPhonon 1.3, with our own scripts for the force constants", "known_error": "In our tests near 300 K, some in PBEsol, crystals that were too anharmonic for this method or had imaginary modes came out at 0.3 to 4 times the measured value."}, "notes": ["An element's sites are numbered in the order in which the structure lists them.", "Wavevectors q are in the reciprocal axes of the conventional cell.", "The remaining notes are on the crystal's structure and ground state.", "The gap in r²SCAN+rVV10 is typically 20 to 30% too narrow, by our tests."], "caution": "Some of these results are doubtful; see the notes after them.", "structure": {"cell": {"a": 12.009, "b": 12.257, "c": 7.041, "beta": 116.21}, "sites": [["K", "4a", 0, 0, 0], ["C", "4e", 0, 0.413, 0.25], ["C", "4e", 0, 0.5316, 0.25], ["C", "8f", 0.101, 0.2415, 0.2762], ["C", "8f", 0.1059, 0.3544, 0.2785], ["O", "8f", 0.1576, 0.0925, 0.8668], ["N", "4e", 0, 0.1845, 0.25], ["N", "8f", 0.0605, 0.3041, 0.7835], ["N", "8f", 0.1015, 0.4062, 0.8061], ["H", "8f", 0.1361, 0.1705, 0.8458], ["H", "8f", 0.1819, 0.1943, 0.2952], ["H", "8f", 0.1898, 0.3958, 0.2974], ["H", "8f", 0.2411, 0.0889, 0.9857]], "relaxed_in": "r²SCAN+rVV10", "starting_structure": "a measured one from the Crystallography Open Database"}, "values": {"conductivity_W_per_m_K": null}, "ground_state": {"method": "r²SCAN+rVV10", "program": "dft", "energy_above_hull_meV_per_atom": 199, "magnetic_order": "none"}, "notes_on_the_results": {"notes": ["The conductivity isn't settled, since the calculation gives its phonons a mean width of 44.4% of their frequencies, counting none as over 100%, which is too wide for the method, whose limit is 8%. That width may be the method's error, since the crystal has stiff bonds, with phonons up to 3404 cm⁻¹, and where such bonds swing, as in a molecular ion, this method can overstate four-phonon scattering. Without four-phonon scattering, whose calculated rates are unsure once they are so high, the mean width would be 5.7%. The fitted force constants give no imaginary phonon.", "Much of the heat would pass by tunnelling between modes, which this method overestimates in a crystal of weakly bound layers, chains or molecules. The solution itself came to 2.81 W/(m K), as a mean over directions. That and the figures below may be far off, and count as no values. In our tests, crystals that were too anharmonic mostly came out at 0.4 to 0.9 times their measured conductivities, but CuI at 4 times. The force constants were fitted to the forces in 70 randomly displaced supercells, with Born charges found by perturbation theory with r²SCAN.", "By direction, the solution came to 3.95 W/(m K) along a, 3.43 along b and 0.65 along c, and its principal values are 0.61, 3.43 and 4.41. The lowest lies 6° from c. The lowest isn't settled, since much of it is tunnelling between modes, which this method overestimates across weakly bound layers or chains. The middle principal value, 3.43, may be too high, since 99% of it is tunnelling between modes, which this method overestimates across weakly bound chains or molecules.", "The heat capacity is 2.56 MJ/(m³ K). In displacements as large as classical thermal motion's, the cubic forces are 17% of the harmonic ones. The strongest bonds set that figure, which says little of a loosely held atom. Over all the modes, most of which carry little heat, the phonons' widths are on average 44.4% of their frequencies, and would be 5.7% without four-phonon scattering. Four-phonon collisions make 69% of the scattering of those that carry the heat.", "Half of the heat is carried by phonons below 37 cm⁻¹, and nine tenths below 164, in a spectrum that reaches 3404 and whose widest gap runs from 1688 to 3121. Half is carried by free paths of over 0.54 nm, in modes that hold 0.75% of the heat capacity. Half is carried by phonons that are faster than 1.6 km/s, and half by those that live longer than 0.35 ps. These medians follow whichever modes still carry the heat, so more scattering can raise them.", "By frequency, in steps of 25 cm⁻¹ from zero, the shares of the heat are 29, 34, 13, 6, 4, 2, 2, 4 and 1%, with 5% above 225. By branch, counted from the lowest at each wavevector, the first 6 carry 23, 27, 9, 2, 2 and 5%, and the other 126 together 31%.", "These are the 8 modes with the largest shares of the heat on this mesh of 90 wavevectors, each with its number of equivalent wavevectors, its frequency, speed and lifetime, and their joint share: branch 2 at q = (0, 0, 1/5), ×2, 22 cm⁻¹, 1.8 km/s, 2.5 ps, 6.8%; branch 2 at q = (1/3, 1/3, −1/5), ×4, 32 cm⁻¹, 2.2 km/s, 0.72 ps, 5.0%; branch 1 at q = (1/3, 0, −1/5), ×2, 15 cm⁻¹, 1.7 km/s, 1.9 ps, 4.8%; branch 1 at q = (1/3, 1/3, 0), ×4, 20 cm⁻¹, 1.2 km/s, 1.7 ps, 3.8%; branch 3 at q = (1/3, 0, −1/5), ×2, 34 cm⁻¹, 2.7 km/s, 0.58 ps, 3.6%; branch 2 at q = (1/3, 1/3, 0), ×4, 37 cm⁻¹, 2.4 km/s, 0.46 ps, 3.6%; branch 2 at q = (0, 1/3, 0), ×2, 17 cm⁻¹, 2.0 km/s, 1.0 ps, 3.3%; branch 1 at q = (1/3, 1/3, −1/5), ×4, 25 cm⁻¹, 1.9 km/s, 0.57 ps, 2.9%. The modes nearest Γ also stand for the longer waves that the mesh misses, so their shares, and those of the lowest frequencies, depend on the mesh. The four-phonon rates are sampled at random, so the lifetime and share of a mode that is scattered mostly that way can be far off.", "It would be 7% higher without four-phonon scattering, the same with one isotope of each element, and the same by relaxation times. Tunnelling between modes gives 98% of it, or 2.8 W/(m K), which is left out of the shares of the heat above. In grains of 100 nm, whose walls scatter every phonon, it is 2.81 W/(m K), or 100% as much. That includes 2.8 W/(m K) of tunnelling, which was calculated again with the walls' scattering added to the modes' widths. Of the heat in those grains, tunnelling aside, half is carried below 37 cm⁻¹ and nine tenths below 166, and the lowest three branches carry 59%. Tunnelling isn't calculated again for the mean values without four-phonon scattering and with one isotope of each element, but is held at 2.8 W/(m K).", "By the fitted force constants, the lowest optical mode at Γ is 41 cm⁻¹, with 48% of its kinetic energy on K and 33% on O; and the lowest mode of the waves that double the cell, at q = (1/2, 1/2, 0), is 25 cm⁻¹, moving the atoms mostly along c, with 35% of its kinetic energy on N (16% on N2 and 11% on N1), 23% on C (15% on C3), 23% on K and 15% on O. Under 40 cm⁻¹ the fit can be off by tens of cm⁻¹, and can hide a weak instability. A mode can be low because its atoms are heavy, so these shares needn't show which atom is held most loosely.", "At 600 K its phonons are strongly damped. Heat then also shifts their frequencies, which is left out, and can change the value by a third or more. The widths and the four-phonon share may be too high, and the conductivity too low, since the crystal has stiff bonds, with phonons up to 3404 cm⁻¹, and where such bonds swing, as in a molecular ion, this method can overstate four-phonon scattering. Hydrogen's zero-point motion is large, and its effect on the force constants is left out. In our test, r²SCAN gave LiH 1.5 times its measured conductivity, and NaH 3 times a pressed pellet's.", "In its harmonic spectrum, by frozen waves, a mode at Γ or on the zone's boundary is too soft, beside the calculation's noise, to be sure of its frequency or that it's real.", "The remaining notes are on the crystal's structure and ground state.", "Its volume ends 6% smaller than in the measured structure from which it began. The calculation leaves out thermal and zero-point expansion."]}, "run_times": {"this_property": ["Drawing of randomly displaced supercells: 7 s on 4 vCPUs (AMD EPYC).", "r²SCAN+rVV10 single point, 74 runs: from 7 s (132 atoms, 2 k-points) to 24 s (220 atoms, 4 k-points) on 16 vCPUs (AMD EPYC), summing to 17 min.", "r²SCAN DFPT permittivity and Born charges with their ground state (44 atoms, 24 k-points, further k-points of its own for the field's response): 19 s on 16 vCPUs (AMD EPYC).", "phono3py and FourPhonon, phonon Boltzmann transport with three-phonon scattering and randomly sampled four-phonon processes, after a fit of force constants to given forces (44 atoms, 90 three-phonon q-points): 18 min on 16 vCPUs (AMD EPYC).", "Together these used 9.5 vCPU-hours."]}}